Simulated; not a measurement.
{"series": "Ions by the loss of PH3 from M(CO)5(PH3), in the gas", "what_changes": "the central atom, M", "about": "These values are gathered from the members' own records, and the series may have further members that aren't given here. A pair of members is compared in the methods that have both. The methods disagree on it if two put it in opposite orders, each by more than any stated margin, and it's otherwise too close to tell if one is within that margin. Signs are counted likewise. A percentage is null where the mean size is within the margin. Agreement between methods doesn't show that they're right.", "quantities": [{"quantity": "the threshold at 0 K of dissociative ionisation, in eV", "methods_and_checks": ["A threshold is the least energy that an electron has to bring for the parts at rest, with no barrier or resonance calculated, and a negative one means that the step gives out energy. Single points in PySCF, in a triple-zeta basis with diffuse functions (quadruple zeta for CCSD(T)), on ωB97X-D3(BJ) structures, with a shared spin–orbit shift and, unless the value is vertical, zero-point energy. A member may never have been made. Each ion has the lowest form that any start reached. Other isomers weren't searched for, and may lie lower. The check that follows covers only the members that are marked as within it. On 16 measured thresholds of dissociative ionisation (of halomethanes, three hydrides and three carbonyls), ωB97M-V is off by a mean of 0.25 eV (2.1%), which passes the limit of 3% that was set beforehand, as do its trends."], "members": [{"member": "e⁻ + Cr(CO)5(PH3) → Cr(CO)5⁺ + PH3 + 2 e⁻", "note": "The methods disagree on the spin of Cr(CO)5⁺: the quartet is lower in ωB97M-V, by up to 0.03 eV. The relaxed Cr(CO)5⁺ is taken as the doublet in every method. ωB97M-V lies 0.72 eV outside the other functionals' range for this value, so the main value is unsure. In smaller compounds of transition metals where it did so, CCSD(T) usually lay towards the others. Its own record has more doubts.", "ωB97M-V": 8.84, "PBE0-D3(BJ)": 9.56, "r²SCAN-D4": 9.91, "B2GP-PLYP-D3(BJ)": 10.77}, {"member": "e⁻ + Mo(CO)5(PH3) → Mo(CO)5⁺ + PH3 + 2 e⁻", "note": "ωB97M-V lies 0.56 eV outside the other functionals' range for this value, so the main value is unsure. In smaller compounds of transition metals where it did so, CCSD(T) usually lay towards the others.", "ωB97M-V": 9.22, "PBE0-D3(BJ)": 9.78, "r²SCAN-D4": 9.88, "B2GP-PLYP-D3(BJ)": 10.04}, {"member": "e⁻ + W(CO)5(PH3) → W(CO)5⁺ + PH3 + 2 e⁻", "note": "ωB97M-V lies 0.54 eV outside the other functionals' range for this value, so the main value is unsure. In smaller compounds of transition metals where it did so, CCSD(T) usually lay towards the others.", "ωB97M-V": 9.54, "PBE0-D3(BJ)": 10.09, "r²SCAN-D4": 10.18, "B2GP-PLYP-D3(BJ)": 10.27}], "agreement": {"margin": 0.05, "all methods": {"on_each_member's_sign": {"agree": 3, "disagree": 0}, "on_each_pair's_order": {"agree": 1, "disagree": 2}}, "PBE0-D3(BJ) against ωB97M-V": {"on_each_member's_sign": {"agree": 3, "disagree": 0}, "on_each_pair's_order": {"agree": 3, "disagree": 0}, "mean_difference": 0.61, "mean_absolute_difference_as_percent_of_the_mean_size": 6.6, "mean_absolute_difference_in_changes_between_members_as_percent_of_their_mean_size": 24.3}, "r²SCAN-D4 against ωB97M-V": {"on_each_member's_sign": {"agree": 3, "disagree": 0}, "on_each_pair's_order": {"agree": 2, "disagree": 0, "too_close_to_tell": 1}, "mean_difference": 0.79, "mean_absolute_difference_as_percent_of_the_mean_size": 8.6, "mean_absolute_difference_in_changes_between_members_as_percent_of_their_mean_size": 61.4}, "B2GP-PLYP-D3(BJ) against ωB97M-V": {"on_each_member's_sign": {"agree": 3, "disagree": 0}, "on_each_pair's_order": {"agree": 1, "disagree": 2}, "mean_difference": 1.16, "mean_absolute_difference_as_percent_of_the_mean_size": 12.6, "mean_absolute_difference_in_changes_between_members_as_percent_of_their_mean_size": 171.4}}}, {"quantity": "the threshold at 0 K of dissociative attachment, with the electron on what remains, in eV", "methods_and_checks": ["A threshold is the least energy that an electron has to bring for the parts at rest, with no barrier or resonance calculated, and a negative one means that the step gives out energy. Single points in PySCF, in a triple-zeta basis with diffuse functions (quadruple zeta for CCSD(T)), on ωB97X-D3(BJ) structures, with a shared spin–orbit shift and, unless the value is vertical, zero-point energy. A member may never have been made. Each ion has the lowest form that any start reached. Other isomers weren't searched for, and may lie lower. Thresholds of attachment aren't checked against measurements."], "members": [{"member": "e⁻ + Cr(CO)5(PH3) → Cr(CO)5⁻ + PH3", "note": "The double hybrid lies 0.61 eV outside the other functionals' range for this value. Either side may be wrong, as where one determinant describes a species badly. In the reference determinant of B2GP-PLYP-D3(BJ), Cr(CO)5⁻ is a mixture of spins (⟨S²⟩ is 1.06, against 0.75 for a pure doublet), which makes B2GP-PLYP-D3(BJ) less sure.", "ωB97M-V": -0.5, "PBE0-D3(BJ)": -0.63, "r²SCAN-D4": -0.88, "B2GP-PLYP-D3(BJ)": 0.12}, {"member": "e⁻ + Mo(CO)5(PH3) → Mo(CO)5⁻ + PH3", "ωB97M-V": -0.4, "PBE0-D3(BJ)": -0.52, "r²SCAN-D4": -0.75, "B2GP-PLYP-D3(BJ)": -0.33}, {"member": "e⁻ + W(CO)5(PH3) → W(CO)5⁻ + PH3", "ωB97M-V": -0.43, "PBE0-D3(BJ)": -0.52, "r²SCAN-D4": -0.74, "B2GP-PLYP-D3(BJ)": -0.28}], "agreement": {"margin": 0.05, "all methods": {"on_each_member's_sign": {"agree": 2, "disagree": 1}, "on_each_pair's_order": {"agree": 0, "disagree": 2, "too_close_to_tell": 1}}, "PBE0-D3(BJ) against ωB97M-V": {"on_each_member's_sign": {"agree": 3, "disagree": 0}, "on_each_pair's_order": {"agree": 2, "disagree": 0, "too_close_to_tell": 1}, "mean_difference": -0.113, "mean_absolute_difference_as_percent_of_the_mean_size": 25.6, "mean_absolute_difference_in_changes_between_members_as_percent_of_their_mean_size": 40.0}, "r²SCAN-D4 against ωB97M-V": {"on_each_member's_sign": {"agree": 3, "disagree": 0}, "on_each_pair's_order": {"agree": 2, "disagree": 0, "too_close_to_tell": 1}, "mean_difference": -0.347, "mean_absolute_difference_as_percent_of_the_mean_size": 78.2, "mean_absolute_difference_in_changes_between_members_as_percent_of_their_mean_size": 70.0}, "B2GP-PLYP-D3(BJ) against ωB97M-V": {"on_each_member's_sign": {"agree": 2, "disagree": 1}, "on_each_pair's_order": {"agree": 0, "disagree": 2, "too_close_to_tell": 1}, "mean_difference": 0.28, "mean_absolute_difference_as_percent_of_the_mean_size": 63.2, "mean_absolute_difference_in_changes_between_members_as_percent_of_their_mean_size": 550.0}}}]}